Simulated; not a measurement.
{"title": "Co-reactant's ligand exchange, on β-Si₃N₄(0001) with 6.0 NH₂ and 6.0 NH per nm²: first AlMe₂Cl monomer binds at N–H and loses Me as CH₄; and in this step NH₃ replaces the grafted group's Me with NH₂, releasing CH₄, helped by one NH₃ from the gas, which passes the proton on", "sort": "co-reactant's ligand exchange", "process": "Steps of this sort occur in a co-reactant's half-cycle of atomic layer deposition. These molecules and this surface are one of many combinations that were calculated for comparison, and need not be a working process.", "equation": "N–AlMeCl* + NH₃ + NH₃ → N–AlCl(NH₂)* + CH₄ + NH₃", "notation": "A star marks what is bound to the surface. The atoms before a grafted atom count the surface's hydrogens that its ligands have taken, and it may be bonded to more. Me is methyl. Energies from the gas include the helping molecule's own adsorption.", "surface": "β-Si₃N₄(0001) with 6.0 NH₂ and 6.0 NH per nm², carrying the product of N–H* + AlMe₂Cl → N–AlMeCl* + CH₄. Its Al atom is bonded to one N and two NH₂ of the face's own", "molecules": ["AlMe₂Cl, chlorodimethylaluminium (DMAC)", "NH₃, ammonia", "CH₄, methane"], "series": [{"series": "on several surfaces: first AlMe₂Cl monomer binds at X–H and loses Me as CH₄; and in this step NH₃ replaces the grafted group's Me with NH₂, releasing CH₄, helped by one NH₃ from the gas, which passes the proton on", "what_changes": "the surface", "here": "β-Si₃N₄(0001) with 6.0 NH₂ and 6.0 NH per nm²"}, {"series": "on β-Si₃N₄(0001) with 6.0 NH₂ and 6.0 NH per nm²: first a precursor of Al binds at N–H and loses Me as CH₄; and in this step NH₃ replaces the grafted group's Me with NH₂, releasing CH₄, helped by one NH₃ from the gas, which passes the proton on", "what_changes": "the rest of the precursor", "here": "AlMe₂Cl monomer"}, {"series": "on β-Si₃N₄(0001) with 6.0 NH₂ and 6.0 NH per nm²: first AlMe₂Cl monomer binds at N–H and loses Me as CH₄; and in this step NH₃ replaces the grafted group's Me with NH₂, releasing CH₄, with or without a helper, whose own adsorption counts in energies from the gas", "what_changes": "the helping molecule", "here": "one NH₃ from the gas, which passes the proton on"}], "method": {"slab": "The slab was cut from the bulk crystal, with five atomic planes. Its lowest layers are held at the bulk's places, and their cut bonds are capped with H. Its top was annealed with the learned potential PET-MAD-S 1.6, and r²SCAN+rVV10 then chose among several forms. The cell has r²SCAN+rVV10's own lattice constants. The crystal's own narrow channels run straight through the slab, to its held back. For this record DFT relaxed all but the 60 held atoms of the slab's 164 (AlSi₄₅CH₄₇N₆₉Cl), in a periodic cell of 13.16 by 13.16 Å at 120° (1.50 nm²) that is 27.5 Å high. Any DFT that went into making the slab beforehand, as for its lattice constants, was done in our DFT code, another plane-wave PAW code.", "dft": "Plane-wave PAW DFT in VASP 6.6.1, with a cutoff of 500 eV, the Γ point alone, Gaussian smearing of 0.01 eV and a dipole correction. Each gas is one molecule in a box, at the same cutoff. The PAW datasets are VASP's Al, C_GW_new, Cl_h, H_GW, N_GW_new and Si, whose projectors are applied in real space on slabs. Structures were converged on r²SCAN+rVV10's own forces, to 0.03 eV/Å unless a doubt says otherwise, by our optimiser, in which a learned potential only chooses the next point. Each energy is then a single point from a fresh start, with its total moment held at a whole number. Where a closed shell on a slab had orbitals that polarise easily, or a narrow gap, a start with opposed moments was tried too, and a triplet if that won, if the gap was narrow or, in r²SCAN+rVV10, if one atom had filled and empty levels close together. A molecule with a small gap was tried at other total moments. Other methods began from r²SCAN+rVV10's moments, and on a slab kept an open shell's total. The lowest state is given, and that search can miss a lower one. The values in HSE06-D3(BJ), rev-vdW-DF2 and RPBE are such single points on r²SCAN+rVV10's structures, and not those methods' own minima or saddles. RPBE has no dispersion term, so can put a state that dispersion binds, as it does a large adsorbed molecule, far too high. Short launches in RPBE start each run, seed its spins, and print the charges of r²SCAN+rVV10's orbitals, which they then hold still. Their energies and forces, of which VASP can warn, aren't used.", "search": "Paths were searched with the potential PET-MAD (PET-MAD-S 1.6, learned from r²SCAN without spin), with D3(BJ) added. From 1 choice of reacting atoms it relaxed 209 poses with the bonds half made, tried to climb from 21 of them to saddles, and drove the bonds from 20 other starts, and found 4 paths, repeats included. A second learned potential made 130 further searches for saddles and relaxed 200 poses of the adsorbed gas. The path that is given began as the second potential's proposal. 5 of the lowest paths were then tried in DFT. The record gives one that runs downhill from the gas if there is one, and otherwise the lowest, preferring those without side reactions. Each saddle has a negative curvature in DFT, and was followed down on both sides. A lower path, or another reaction altogether, may exist. Any barrier between the gas and the path's start wasn't searched for in DFT.", "zero_point_terms": "They are harmonic, from the vibrations of 17 atoms at and around the reacting bonds, with all the others held. Each is for r²SCAN+rVV10's own states, and needn't suit a method whose value is between others. DFT's are from central differences of 0.03 Å, which soften the turning of an X–H, so that a free H₂'s or HF's reads up to about 200i cm⁻¹. "}, "known_errors": ["This sort of step missed our check against measurements. Against 4 measured apparent activation energies, of silanes with silica's OH and of water with Al–CH₃, with zero-point terms added, r²SCAN+rVV10 was off by 0.27 eV on average (31% of their mean size), and too low in 2. On the same structures the error was 0.26 eV (30%) in HSE06-D3(BJ), 0.28 eV (33%) in rev-vdW-DF2, 0.48 eV (56%) in RPBE. Of 5 differences over 0.3 eV between those cases, r²SCAN+rVV10 had the right sign in 3, and was off by 0.45 eV (55%) on average. One reference was measured in supercritical CO₂, and one is our slope through two measured rates. No barrier of a metal precursor, or on a nitride, was checked. As a rough test of energies, one molecule's ligand exchanges in r²SCAN+rVV10 released this share of a whole cycle's measured heat, which includes the film's condensation: 72% for Al₂O₃. These checks, and any counts of repeated searches, are from calculations in our DFT code, another code. On our DFT code's structures for 81 cases, VASP's barriers and energies differed from that code's by a mean 0.016 eV in r²SCAN+rVV10 (1.4% of their mean size), by 0.009 eV or less in HSE06-D3(BJ) and RPBE (under 1%), and by 0.031 eV in rev-vdW-DF2 (3%). In the 38 quickest of 64 cases that were repeated whole, r²SCAN+rVV10's values differed by a median 0.013 eV (1%). But three of those searches ended with another path or site, and had values up to fourfold, or 1.5 eV, apart.", "In 97 random steps of this kind, searched with one potential, a second search with twice the tries found a path more than 0.1 eV lower, or one with no barrier, in 16, where barriers averaged 0.9 eV. Three slower ones hadn't ended, and neither search can find a mechanism that wasn't among its routes.", "In our DFT code, a finer k-mesh moved barriers and reaction energies by under 0.01 eV on average (under 1%), and by 0.17 eV at most.", "Energies are electronic ones, extrapolated to no smearing, with no zero-point, thermal or entropy terms and no spin–orbit coupling. They hold for this slab and coverage, and the slab's size wasn't varied for this case."], "doubts": ["Some of these results are doubtful; see the notes after them."], "reacting_bonds": {"site_and_mechanism": "at the grafted Al, with NH₃ passing the proton on", "bonds_to_form": ["H166–N169", "H170–C160", "Al159–N165"], "bonds_to_break": ["N169–H170", "N165–H166", "Al159–C160"]}, "outcome": "One saddle was found on the path.", "values": [{"quantity": "barrier", "definition": "The energy of the saddle less that of the adsorbed complex. The path itself starts 0.36 eV above the latter, and no barrier between those two was calculated.", "eV": {"r²SCAN+rVV10": 1.96, "HSE06-D3(BJ)": 2.09, "rev-vdW-DF2": 1.97, "RPBE": 2.37}, "agreement": "The slab's 3 methods with dispersion span 0.13 eV, or 7% of r²SCAN+rVV10's value.", "zero_point_term_to_add_eV": {"r²SCAN+rVV10": -0.07}}, {"quantity": "saddle's energy from the gas", "definition": "The energy of the saddle less that of the reactants apart. It's negative where the saddle lies below the gas's level.", "eV": {"r²SCAN+rVV10": 1.17, "HSE06-D3(BJ)": 1.33, "rev-vdW-DF2": 1.24, "RPBE": 2.24}, "agreement": "The slab's 3 methods with dispersion agree on the sign, and span 0.16 eV, or 14% of r²SCAN+rVV10's value. RPBE, without dispersion, has the same sign as r²SCAN+rVV10.", "zero_point_term_to_add_eV": {"r²SCAN+rVV10": 0.07}}, {"quantity": "reverse barrier", "definition": "The energy of the saddle less that of the path's end.", "eV": {"r²SCAN+rVV10": 2.48, "HSE06-D3(BJ)": 2.62, "rev-vdW-DF2": 2.46, "RPBE": 3.01}, "agreement": "The slab's 3 methods with dispersion span 0.16 eV, or 6% of r²SCAN+rVV10's value.", "zero_point_term_to_add_eV": {"r²SCAN+rVV10": -0.03}}, {"quantity": "adsorption energy", "definition": "The energy of the adsorbed complex less that of the reactants apart. It's negative where the gas binds, before it reacts. Only places near the reacting sites were searched.", "eV": {"r²SCAN+rVV10": -0.78, "HSE06-D3(BJ)": -0.76, "rev-vdW-DF2": -0.72, "RPBE": -0.13}, "agreement": "The slab's 3 methods with dispersion agree on the sign, and span 0.06 eV, or 8% of r²SCAN+rVV10's value. RPBE, without dispersion, has the same sign as r²SCAN+rVV10.", "zero_point_term_to_add_eV": {"r²SCAN+rVV10": 0.14}}, {"quantity": "reaction energy", "definition": "The energy of the products apart less that of the reactants apart. It's negative where the step releases energy. The surface after was relaxed from this path's end, and may not be in its lowest form.", "eV": {"r²SCAN+rVV10": -0.95, "HSE06-D3(BJ)": -0.86, "rev-vdW-DF2": -0.9, "RPBE": -0.88}, "agreement": "The slab's 3 methods with dispersion agree on the sign, and span 0.09 eV, or 9% of r²SCAN+rVV10's value. RPBE, without dispersion, has the same sign as r²SCAN+rVV10.", "zero_point_term_to_add_eV": {"r²SCAN+rVV10": 0.01}}, {"quantity": "reaction energy to the lowest product found", "definition": "The same equation's energy, to the lowest product found, which DFT relaxed from a like state that this or another case had reached on the same face. This case's series take this value. Its route or site, before it relaxed: with the graft at another, like site. In it Al159 is bonded to N165, N98, N152, N141 and Cl164; N165 is bonded to H168, H167 and Al159.", "eV": {"r²SCAN+rVV10": -1.14, "HSE06-D3(BJ)": -1.06, "rev-vdW-DF2": -1.09, "RPBE": -1.06}, "agreement": "The slab's 3 methods with dispersion agree on the sign, and span 0.08 eV, or 7% of r²SCAN+rVV10's value. RPBE, without dispersion, has the same sign as r²SCAN+rVV10."}, {"quantity": "reaction energy before anything leaves", "definition": "The energy of the path's end less that of the reactants apart.", "eV": {"r²SCAN+rVV10": -1.31, "HSE06-D3(BJ)": -1.29, "rev-vdW-DF2": -1.22, "RPBE": -0.77}, "agreement": "The slab's 3 methods with dispersion agree on the sign, and span 0.09 eV, or 7% of r²SCAN+rVV10's value. RPBE, without dispersion, has the same sign as r²SCAN+rVV10.", "zero_point_term_to_add_eV": {"r²SCAN+rVV10": 0.1}}, {"quantity": "desorption energy of what leaves", "definition": "The energy of the products apart less that of the path's end. It includes the surface's relaxation afterwards, and no barrier to it was searched for.", "eV": {"r²SCAN+rVV10": 0.35, "HSE06-D3(BJ)": 0.42, "rev-vdW-DF2": 0.32, "RPBE": -0.11}, "agreement": "The slab's 3 methods with dispersion agree on the sign, and span 0.10 eV, or 29% of r²SCAN+rVV10's value. RPBE, without dispersion, has the opposite sign to r²SCAN+rVV10.", "zero_point_term_to_add_eV": {"r²SCAN+rVV10": -0.09}}], "rate_constants": {"about": "log₁₀ of rates in s⁻¹ over one saddle at one site, by harmonic transition-state theory. Each takes its method's energies, and r²SCAN+rVV10's quantum vibrations of the atoms that the zero-point terms cover, with those under 50 cm⁻¹ raised to that. The spread is that of the methods with dispersion. It isn't the whole error, since tunnelling, other paths, anharmonic motion and the other atoms' entropy are left out. None is given where a barrier is too low for the theory, or from a molecule that the method binds by under 3kT. They haven't been checked against measurements, and aren't rates of growth or etching.", "tables": [{"of": "From the adsorbed complex over the saddle. The molecule can desorb instead, so this doesn't rank gases by how readily they react.", "rates": [{"celsius": 100, "log10_per_second": {"r²SCAN+rVV10": -15.0, "HSE06-D3(BJ)": -16.8, "rev-vdW-DF2": -15.1, "RPBE": null}, "spread_in_decades": 1.8}, {"celsius": 200, "log10_per_second": {"r²SCAN+rVV10": -9.8, "HSE06-D3(BJ)": -11.3, "rev-vdW-DF2": -9.9, "RPBE": null}, "spread_in_decades": 1.5}, {"celsius": 300, "log10_per_second": {"r²SCAN+rVV10": -6.4, "HSE06-D3(BJ)": -7.6, "rev-vdW-DF2": -6.5, "RPBE": null}, "spread_in_decades": 1.2}, {"celsius": 400, "log10_per_second": {"r²SCAN+rVV10": -4.1, "HSE06-D3(BJ)": -5.1, "rev-vdW-DF2": -4.2, "RPBE": null}, "spread_in_decades": 1.0}]}, {"of": "Backwards from the path's end over the saddle. The molecule can desorb instead, so this doesn't rank gases by how readily they react.", "rates": [{"celsius": 100, "log10_per_second": {"r²SCAN+rVV10": -24.1, "HSE06-D3(BJ)": -26.0, "rev-vdW-DF2": -23.9, "RPBE": null}, "spread_in_decades": 2.1}, {"celsius": 200, "log10_per_second": {"r²SCAN+rVV10": -17.4, "HSE06-D3(BJ)": -18.9, "rev-vdW-DF2": -17.3, "RPBE": null}, "spread_in_decades": 1.6}, {"celsius": 300, "log10_per_second": {"r²SCAN+rVV10": -13.1, "HSE06-D3(BJ)": -14.3, "rev-vdW-DF2": -12.9, "RPBE": null}, "spread_in_decades": 1.4}, {"celsius": 400, "log10_per_second": {"r²SCAN+rVV10": -10.0, "HSE06-D3(BJ)": -11.1, "rev-vdW-DF2": -9.9, "RPBE": null}, "spread_in_decades": 1.2}]}]}, "notes": ["HSE06-D3(BJ)'s exact exchange is on VASP's coarser grid (PRECFOCK = Fast). "], "states": {"about": "All of these are r²SCAN+rVV10's, unless a key names another method. An atom's number is its place in the cell, and a bonded neighbour is any atom within about 1.3 times the sum of the covalent radii, which at a saddle can be a mere contact. Energies count from the surface before the step, with any arriving gas far away. An imaginary wavenumber is from DFT's curvature along a direction that the optimiser's model gave, so its size is roughly a lower limit. Stiff vibrations are the harmonic ones above 1300 cm⁻¹, of the atoms around the reacting bonds alone. A slab's gap and edges are those of the whole thin slab at its k-points, surface states and underside included, so they aren't the material's own. Where a molecule has no bound empty level, its LUMO is a state of its box. The dipole is the whole cell's, and is positive where its positive end is on top. Bader's charges are from VASP's smooth valence density, in basins that critic2 found, and in tests lay up to 0.23 e from those of our DFT code (about 6% of Si's, and 10% of H's). ", "in_order": [{"state": "the surface before the step", "is": "a minimum", "lengths_Å": {"Al159–C160": 1.99}, "stiff_vibrations_per_cm": [1453, 1463, 2981, 3046, 3065], "bonded_neighbours_Å": {"Al159": "N101 1.86, N152 2.18, N133 2.24, C160 1.99, Cl164 2.23", "C160": "H163 1.10, H162 1.10, H161 1.10, Al159 1.99"}, "bader_charges_e": {"Al159": 2.39, "C160": -0.57}, "gap_eV": {"r²SCAN+rVV10": 3.94, "HSE06-D3(BJ)": 4.46}, "band_edges_from_the_vacuum_eV": {"r²SCAN+rVV10": {"highest_filled": -4.83, "lowest_empty": -0.89}, "HSE06-D3(BJ)": {"highest_filled": -5.42, "lowest_empty": -0.96}}, "dipole_e_Å": 0.26}, {"state": "the first arriving gas", "is": "a molecule of NH₃", "lengths_Å": {"N165–H166": 1.01}, "stiff_vibrations_per_cm": [1663, 1665, 3449, 3570, 3574], "bonded_neighbours_Å": {"N165": "H167 1.01, H166 1.01, H168 1.01", "H166": "N165 1.01"}, "bader_charges_e": {"N165": -1.23, "H166": 0.41}, "homo_lumo_gap_eV": {"r²SCAN+rVV10": 6.21, "HSE06-D3(BJ)": 6.75}}, {"state": "the second arriving gas", "is": "a molecule of NH₃", "lengths_Å": {"N169–H170": 1.01}, "stiff_vibrations_per_cm": [1663, 1665, 3449, 3570, 3574], "bonded_neighbours_Å": {"N169": "H171 1.01, H170 1.01, H172 1.01", "H170": "N169 1.01"}, "bader_charges_e": {"N169": -1.23, "H170": 0.41}, "homo_lumo_gap_eV": {"r²SCAN+rVV10": 6.21, "HSE06-D3(BJ)": 6.75}}, {"state": "the adsorbed complex", "is": "a minimum off the path, the lowest that was found with the gas whole, which may lie at another site", "energy_eV": -0.78, "lengths_Å": {"H166–N169": 2.31, "N169–H170": 1.02, "N165–H166": 1.02, "N165–H136": 2.01, "N169–H154": 2.34}, "bonded_neighbours_Å": {"H136": "N133 1.04", "H154": "N151 1.02", "N165": "H168 1.01, H167 1.02, H166 1.02", "H166": "N165 1.02", "N169": "H171 1.02, H172 1.02, H170 1.02", "H170": "N169 1.02"}, "bader_charges_e": {"H136": 0.51, "H154": 0.43, "N165": -1.31, "H166": 0.46, "N169": -1.26, "H170": 0.45, "sum over the atoms from the gas": 0.03}, "gap_eV": {"r²SCAN+rVV10": 3.73, "HSE06-D3(BJ)": 4.19}, "dipole_e_Å": 0.55}, {"state": "the path's start", "is": "a minimum", "energy_eV": -0.42, "lengths_Å": {"H166–N169": 2.04, "H170–C160": 3.23, "Al159–N165": 2.06, "N169–H170": 1.01, "N165–H166": 1.03, "Al159–C160": 2.01}, "other_bonds_since_the_reactants": "N133–Al159 parted"}, {"state": "the saddle", "is": "a saddle", "energy_eV": 1.17, "lengths_Å": {"H166–N169": 1.08, "H170–C160": 1.48, "Al159–N165": 1.91, "N169–H170": 1.25, "N165–H166": 1.69, "Al159–C160": 2.24}, "angles_deg": {"H170–N169–H166": 89, "N165–H166–N169": 144, "N169–H170–C160": 165, "Al159–C160–H170": 76, "H166–N165–Al159": 97, "C160–Al159–N165": 87}, "imaginary_wavenumber_per_cm": 1026, "bonded_neighbours_Å": {"Al159": "N101 1.90, N165 1.91, N152 1.97, C160 2.24, Cl164 2.38", "C160": "H163 1.10, H161 1.10, H162 1.11, Al159 2.24", "N165": "H167 1.01, H168 1.02, Al159 1.91", "H166": "N169 1.08", "N169": "H171 1.01, H172 1.01, H166 1.08, H170 1.25", "H170": "N169 1.25"}, "bader_charges_e": {"Al159": 2.42, "C160": -0.48, "N165": -1.56, "H166": 0.55, "N169": -1.32, "H170": 0.43}, "gap_eV": {"r²SCAN+rVV10": 3.53, "HSE06-D3(BJ)": 3.95}, "dipole_e_Å": 0.94, "other_bonds_since_the_reactants": "N133–Al159 parted"}, {"state": "the path's end", "is": "a minimum", "energy_eV": -1.31, "lengths_Å": {"H166–N169": 1.03, "H170–C160": 1.09, "Al159–N165": 1.82, "N169–H170": 3.74, "N165–H166": 2.22, "Al159–C160": 6.3}, "bonded_neighbours_Å": {"Al159": "N165 1.82, N101 1.84, N152 1.88, Cl164 2.23", "C160": "H163 1.09, H162 1.09, H161 1.09, H170 1.09", "N165": "H167 1.01, H168 1.01, Al159 1.82", "H166": "N169 1.03", "N169": "H171 1.01, H172 1.01, H166 1.03", "H170": "C160 1.09"}, "bader_charges_e": {"Al159": 2.41, "C160": 0.07, "N165": -1.6, "H166": 0.47, "N169": -1.29, "H170": -0.06}, "gap_eV": {"r²SCAN+rVV10": 3.71, "HSE06-D3(BJ)": 4.19}, "dipole_e_Å": 0.58, "other_bonds_since_the_reactants": "N133–Al159 parted"}, {"state": "the surface after the step", "is": "a minimum", "lengths_Å": {"Al159–N165": 1.84}, "stiff_vibrations_per_cm": [1563, 3502, 3586], "bonded_neighbours_Å": {"Al159": "N165 1.84, N101 1.85, N152 2.17, N133 2.21, Cl164 2.23", "N165": "H167 1.01, H168 1.01, Al159 1.84"}, "bader_charges_e": {"Al159": 2.43, "N165": -1.61}, "gap_eV": {"r²SCAN+rVV10": 3.91, "HSE06-D3(BJ)": 4.46}, "band_edges_from_the_vacuum_eV": {"r²SCAN+rVV10": {"highest_filled": -4.76, "lowest_empty": -0.85}, "HSE06-D3(BJ)": {"highest_filled": -5.36, "lowest_empty": -0.9}}, "dipole_e_Å": 0.32}, {"state": "the first leaving gas", "is": "a molecule of CH₄", "lengths_Å": {"H170–C160": 1.09}, "bonded_neighbours_Å": {"C160": "H170 1.09, H162 1.09, H163 1.09, H161 1.09", "H170": "C160 1.09"}, "bader_charges_e": {"C160": 0.06, "H170": -0.02}, "homo_lumo_gap_eV": {"r²SCAN+rVV10": 9.68, "HSE06-D3(BJ)": 10.15}}, {"state": "the second leaving gas", "is": "a molecule of NH₃", "lengths_Å": {"H166–N169": 1.01}, "stiff_vibrations_per_cm": [1662, 1666, 3449, 3571, 3573], "bonded_neighbours_Å": {"H166": "N169 1.01", "N169": "H171 1.01, H172 1.01, H166 1.01"}, "bader_charges_e": {"H166": 0.41, "N169": -1.23}, "homo_lumo_gap_eV": {"r²SCAN+rVV10": 6.21, "HSE06-D3(BJ)": 6.75}}]}, "structures": {"about": "Positions in Å of the reacting groups and the atoms that hold them, with the vacuum along +z. The slab is periodic in its plane, so two bonded atoms may be printed a cell apart. The minima and saddles are r²SCAN+rVV10's.", "the path's start": "N101 4.65 10.08 13.11; N152 6.71 8.68 14.36; Al159 5.13 9.76 14.95; C160 6.32 10.69 16.27; H161 5.91 11.57 16.77; H162 7.29 10.99 15.85; H163 6.56 9.97 17.07; Cl164 4.39 7.64 15.82; N165 3.51 10.40 16.03; H166 3.62 10.10 17.01; H167 3.60 11.41 16.00; H168 2.57 10.14 15.72; N169 4.24 9.37 18.81; H170 5.08 9.84 19.12; H171 3.74 9.06 19.64; H172 4.52 8.54 18.30", "the saddle": "N101 4.66 10.08 13.11; N152 6.69 8.67 14.36; Al159 5.08 9.66 14.91; C160 6.61 10.84 16.04; H161 6.42 11.73 16.66; H162 6.56 11.25 15.01; H163 7.66 10.56 16.15; Cl164 4.37 7.55 15.74; N165 3.79 10.36 16.15; H166 4.48 9.69 17.54; H167 3.90 11.33 16.38; H168 2.81 10.20 15.95; N169 5.42 9.42 18.02; H170 6.03 9.92 17.05; H171 5.58 9.87 18.91; H172 5.49 8.41 18.09", "the path's end": "N101 4.65 10.08 13.08; N152 6.82 8.67 14.38; Al159 5.21 9.56 14.76; C160 10.82 11.57 16.80; H161 11.16 12.57 17.11; H162 9.75 11.50 16.96; H163 11.05 11.42 15.75; Cl164 4.27 7.84 15.84; N165 5.54 10.63 16.20; H166 7.38 9.67 17.00; H167 5.71 11.62 16.14; H168 5.01 10.45 17.05; N169 8.12 8.96 17.03; H170 11.34 10.82 17.40; H171 8.94 9.38 17.44; H172 7.80 8.23 17.67"}, "notes_on_the_results": {"doubts": ["Another proposed path, which might be lower, came to nothing in DFT. It reacted in another way first."]}, "run_times": ["search for the lowest product with the learned potential PET-MAD and D3(BJ), 2 runs (169 to 172 atoms): 613 to 688 s each on 16 vCPUs (AMD EPYC).", "first guesses at the step's saddles with the learned potential PET-MAD and D3(BJ), 2 runs (169 to 172 atoms): 637 to 669 s each on 16 vCPUs (AMD EPYC, Intel Xeon).", "relaxations with a learned potential, and not DFT, 3 runs (163 to 172 atoms): 45 to 59 s each on one shared H100.", "checks of the proposed structures with the learned potential PET-MAD and D3(BJ), 3 runs (169 to 172 atoms): 66 to 1,816 s each on 8 vCPUs (AMD EPYC, Intel Xeon).", "r²SCAN+rVV10 relaxation in VASP, with the learned potential PET-MAD choosing the steps (159 atoms): 1,488 s on 16 vCPUs (AMD EPYC).", "r²SCAN+rVV10 single point in VASP, after a rough start in RPBE, 19 runs (159 to 172 atoms): 266 to 540 s each on 32 vCPUs (AMD EPYC, Intel Xeon).", "r²SCAN+rVV10 relaxation of a molecule in VASP, with the learned potential PET-MAD choosing the steps, 5 runs (4 to 10 atoms): 62 to 507 s each on 8 vCPUs (AMD EPYC, Intel Xeon).", "r²SCAN+rVV10 single point of a molecule in VASP, after a rough start in RPBE, 5 runs (4 to 10 atoms): 75 to 122 s each on 8 vCPUs (AMD EPYC, Intel Xeon).", "r²SCAN+rVV10 relaxation in VASP, with the learned potential PET-MAD choosing the steps, 15 runs (163 to 172 atoms): 315 to 1,402 s each on 32 vCPUs (AMD EPYC, Intel Xeon).", "search for the step's paths with the learned potential PET-MAD and D3(BJ) (172 atoms): 13,416 s on 16 vCPUs (AMD EPYC).", "searches for saddles and their ends with a learned potential, and not DFT, 3 runs (172 atoms): 20 to 910 s each on one shared H100.", "turning groups about their bonds, with no energies: 4 s on 4 vCPUs (AMD EPYC).", "r²SCAN+rVV10 search for saddles and their ends in VASP, with the learned potential PET-MAD choosing the steps (172 atoms): 14,131 s on 32 vCPUs (AMD EPYC).", "rev-vdW-DF2 single point in VASP, after a rough start in RPBE, 6 runs (163 to 172 atoms): 258 to 345 s each on 16 vCPUs (AMD EPYC, Intel Xeon).", "RPBE single point in VASP, after a rough start in RPBE, 6 runs (163 to 172 atoms): 216 to 274 s each on 16 vCPUs (AMD EPYC, Intel Xeon).", "HSE06-D3(BJ) single point in VASP, after a rough start in RPBE, 6 runs (163 to 172 atoms): 499 to 1,646 s each on 32 vCPUs (AMD EPYC, Intel Xeon).", "rev-vdW-DF2 single point of a molecule in VASP, after a rough start in RPBE, 3 runs (4 to 5 atoms): 30 to 37 s each on 8 vCPUs (AMD EPYC, Intel Xeon).", "RPBE single point of a molecule in VASP, after a rough start in RPBE, 3 runs (4 to 5 atoms): 15 to 23 s each on 8 vCPUs (AMD EPYC, Intel Xeon).", "HSE06-D3(BJ) single point of a molecule in VASP, after a rough start in RPBE, 3 runs (4 to 5 atoms): 26 to 37 s each on 8 vCPUs (AMD EPYC, Intel Xeon).", "r²SCAN+rVV10 force constants by finite differences in VASP, 5 runs (163 to 172 atoms): 5,269 to 10,660 s each on 32 vCPUs (AMD EPYC, Intel Xeon).", "r²SCAN+rVV10 force constants by finite differences in VASP, 3 runs (4 to 5 atoms): 568 to 644 s each on 8 vCPUs (AMD EPYC, Intel Xeon)."]}